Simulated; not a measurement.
{"formula": "Li4Pu3S8", "space_group": "R-3m", "property": "relaxed structure and formation energy", "method": {"name": "r²SCAN", "program": "dft", "known_error": "On compounds of Pa to Cm in our tests, with or without rVV10, it missed over 50 measured formation enthalpies by 0.07 to 0.08 eV per atom and 147 volumes by 2.2% on average."}, "notes": ["A learned potential took the relaxation's first steps, and DFT finished it. No distortion of lower symmetry was looked for, except any that an order of spins or orbitals brings, so the crystal may be unstable against one.", "In our tests the cohesive energies of Th to Cm missed by up to 1 eV per atom.", "The density takes Pu's mass number as 244.", "A label such as Li1 counts that element's sites, in the structure's order.", "A partly filled 5f shell has several states in r²SCAN, and a calculation can end in one that is up to 0.1 eV per atom above the lowest, with another gap and another ranking of the magnetic orders.", "The moments on plutonium are the spins alone, without the orbital moment, which opposes the spin and is usually as large or larger. The real moments on plutonium, and their order, may be quite different, or they may vanish. With five 5f electrons plutonium's real moment is about 1 μB at most, and with six it is zero, so a larger spin here doesn't mean a larger real moment.", "Plutonium has no stable isotope, so this crystal is radioactive.", "r²SCAN can choose the wrong magnetic order, or give one to a crystal that really has none."], "caution": "Some of these results are doubtful; see the notes after them.", "structure": {"cell": {"a": 7.857, "c": 19.331}, "sites": [["Li", "3a", 0, 0, 0], ["Li", "3b", 0, 0, 0.5], ["Li", "6c", 0, 0, 0.3649], ["Pu", "9d", 0.5, 0, 0.5], ["S", "6c", 0, 0, 0.242], ["S", "18h", 0.164, 0.836, 0.0907]], "relaxed_in": "r²SCAN", "before_relaxation": {"source": "a calculated one from the Alexandria database", "space_group": "R-3m", "cell": {"a": 7.821, "c": 19.391}, "sites": [["Li", "3a", 0, 0, 0], ["Li", "3b", 0, 0, 0.5], ["Li", "6c", 0, 0, 0.364], ["Pu", "9d", 0.5, 0, 0.5], ["S", "6c", 0, 0, 0.2408], ["S", "18h", 0.1631, 0.8369, 0.0913]]}}, "values": {"formation_energy_eV_per_atom": -1.647, "cohesive_energy_eV_per_atom": 4.29, "band_gap_eV": 0.7, "gap_is_direct": false, "least_direct_gap_eV": 0.71, "density_g_per_cm3": 4.9, "volume_Å3_per_atom": 22.97, "magnetic_order": "ferromagnetic", "kind_of_order_is_decided_in_this_method": false, "net_moment_μB_per_formula_unit": 12.0, "dimensions_of_bonding": 3, "is_polar": false, "nearest_neighbours_Å": {"Li–S": 2.38, "Li–Li": 2.61, "Pu–S": 2.69}, "neighbours": {"Li1": "6 S at 2.84 Å [LiS₆ octahedron, angles 86 to 94°]", "Li2": "2 Li at 2.61 Å and 6 S at 2.73 Å [LiS₆ octahedron, angles 86 to 94°]", "Li3": "4 S (1 at 2.38 and 3 at 2.57 Å) and 1 Li at 2.61 Å [LiS₄ tetrahedron, angles 102 to 116°]", "Pu": "6 S (4 at 2.69 and 2 at 2.70 Å) [PuS₆ octahedron, angles 86 to 94°]", "S1": "1 Li at 2.38 Å and 3 Pu at 2.70 Å", "S2": "3 Li (1 at 2.57, 1 at 2.73 and 1 at 2.84 Å) and 2 Pu at 2.69 Å"}, "shortest_distances_of_other_pairs_Å": {"Li–Pu": 3.93, "Pu–Pu": 3.93}}, "notes_on_the_results": {"notes": ["Another state ties with parallel spins, which are shown by convention.", "Through its 6 S, Li1 shares edges with 6 Pu, and corners with 12 Li (Li–S–Li 115 to 174°). Through its 6 S, Li2 shares faces with 2 Li, edges with 6 Pu, and corners with 6 Li (Li–S–Li 174°). Through its 4 S, Li3 shares a face with 1 Li, and corners with 3 Li (Li–S–Li 115°) and 9 Pu. Through its 6 S, Pu shares edges with 4 Li and 4 Pu, and corners with 6 Li.", "The formation energy is relative to bcc Li, distorted δ-Pu (not its usual form, antiferromagnetic in r²SCAN, unlike the real metal) and orthorhombic S₈.", "No energy above the hull was calculated in this method.", "The magnetic order is undecided, since the lowest states are too close to rank with confidence.", "An order of the f orbitals shifts atoms by up to 0.02 Å, which is averaged out in the structure that is given.", "The band gap is indirect, from the zone-boundary point k = (0, 0, 1.5) to the zone-boundary point k = (0.5, 0, 0.5). Both edges of the gap belong to the majority spin. The least direct gap within one spin lies at the zone-boundary point k = (0, 0, 1.5). r²SCAN puts the filled 5f levels of plutonium too high and the empty ones too low, so the real gap may be much wider than r²SCAN's. Here k is in the reciprocal axes of the conventional cell.", "The f electrons can settle in several states here, and a plain start needn't reach the lowest. So after a first relaxation and search of the magnetic orders, the DFT code searched for it, on coarse settings and with no symmetry imposed. The r²SCAN structure and order were then found again, starting from that search's orbitals, which have less symmetry than the structure that is given, as the final ones may. A lower state may still exist, as in a larger cell. Each search of the orbitals was also tried with a negligible U, of 10⁻⁶ eV, which can change where it ends. The crystal isn't compared with competing phases, since their orbitals weren't searched in that way. The ground state wasn't run with spin–orbit coupling."]}, "run_times": {"relaxation_and_ground_state": ["The learned potential PET-OMat, first guess at the structure, which DFT may not use (15 atoms): 8 s on 4 vCPUs (Intel Xeon).", "r²SCAN single point, 18 runs (spin-polarised): from 40 s (15 atoms, 3×3×3 k-mesh) to 18 min (60 atoms, 16 k-points, light settings) on 4 vCPUs (Intel Xeon), summing to 90 min.", "r²SCAN single point, 7 runs (spin-polarised): from 28 s (15 atoms, 128 k-points) to 9.5 min (30 atoms, 32 k-points, light settings) on 16 vCPUs (Intel Xeon), summing to 29 min.", "r²SCAN relaxation, with its SCF unconverged (15 atoms, 4×4×4 k-mesh, spin-polarised): 80 s on 16 vCPUs (Intel Xeon).", "r²SCAN relaxation, 7 runs (spin-polarised): from 83 s (15 atoms, 5×5×5 k-mesh, 5 steps) to 45 min (60 atoms, 64 k-points, 2 steps) on 16 vCPUs (Intel Xeon), summing to 88 min.", "r²SCAN relaxation, 3 runs (15 atoms, spin-polarised): from 3.5 min (5×5×5 k-mesh, 2 steps) to 7.4 min (128 k-points, 2 steps) on 4 vCPUs (Intel Xeon), summing to 17 min.", "r²SCAN search for the lowest filling of the orbitals, 6 runs (spin-polarised, light settings): from 98 s (15 atoms, 2×2×2 k-mesh) to 28 min (30 atoms, 4 k-points) on 4 vCPUs (Intel Xeon), summing to 44 min.", "r²SCAN single point with band energies, 2 runs (15 atoms, 128 k-points, spin-polarised): 5.1 min (bands at 33 k-points) and 6.1 min (bands at 80 k-points) on 4 vCPUs (Intel Xeon).", "Together these used 42 vCPU-hours."]}}